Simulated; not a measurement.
{"formula": "CoCrSbO6", "space_group": "P4_2nm", "property": "band gap", "method": {"name": "HSE06, without phonons or spin–orbit coupling, but for the values that name the coupling", "program": "dft", "known_error": "In our tests on 44 magnetic insulators of 3d metals, HSE06 missed the measured gap, mostly an edge of absorption, by 0.7 eV on average, and was usually too wide."}, "notes": ["Whether the gap is direct is judged in the zone of the magnetic cell, which is twice as large as the crystal's primitive cell and folds its bands.", "If this gap lies between the filled and the empty d levels of Co, HSE06 may overstate it, since in pyrite it sets such levels over 1 eV farther apart than GW does (Zhang and Jiang, 2021, Front. Chem. 9, 747972).", "That is with the moments along c, and is only an estimate, since a magnet's band edges may be other states in the two methods.", "The remaining notes are on the crystal's structure and ground state.", "r²SCAN+U can choose the wrong magnetic order, or give one to a crystal that really has none."], "structure": {"cell": {"a": 4.482, "c": 8.942}, "sites": [["Co", "2a", 0, 0, 0], ["Cr", "2a", 0, 0, 0.3331], ["Sb", "2a", 0, 0, 0.6657], ["O", "4c", 0.1886, 0.1886, 0.1666], ["O", "4c", 0.1995, 0.1995, 0.8372], ["O", "4c", 0.1979, 0.1979, 0.4956]], "relaxed_in": "r²SCAN+U (U = 2.3 eV on Co and 1 eV on Cr)", "starting_structure": "a calculated one from the Alexandria database"}, "values": {"band_gap_eV": 2.21, "gap_type": "indirect", "least_direct_gap_eV": 2.29, "band_gap_with_spin_orbit_eV": 2.21, "sizes_of_the_largest_moments_within_atomic_spheres_μB": {"Cr": 1.73}}, "ground_state": {"method": "r²SCAN+U", "program": "dft", "energy_above_hull_meV_per_atom": 54, "band_gap_eV": 0.72, "band_gap_with_spin_orbit_eV": 0.72, "magnetic_order": "antiferromagnetic"}, "notes_on_the_results": {"notes": ["Spin–orbit coupling doesn't change the gap in r²SCAN+U on this structure, and so is taken not to change HSE06's."]}, "run_times": {"this_property": ["HSE06 single point with band energies (36 atoms, 32 k-points, bands at 4 k-points, spin-polarised): 2.5 min on 32 vCPUs (AMD EPYC)."]}}